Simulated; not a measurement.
{"series": "On ScF₃(100) at its fivefold site, AlCl(CH₃)₂ hands one CH₃ after another to one Sc atom", "what_changes": "the number that the atom has already", "about": "These values are gathered from the members' own records, and the series may have further members that aren't given here. A pair of members is compared in the methods that have both. The methods disagree on it if two put it in opposite orders, each by more than any stated margin, and it's otherwise too close to tell if one is within that margin. Signs are counted likewise. A percentage is null where the mean size is within the margin. Agreement between methods doesn't show that they're right.", "quantities": [{"quantity": "the barrier from the lowest earlier minimum on the surface to the saddle, in eV", "methods_and_checks": ["A model of a step in thermal atomic layer etching. Materials and reagents are varied systematically, so this pair needn't be a known or workable etch. A star marks what is bound to the surface. Each gas is the one written molecule, though some would condense or form dimers, as those of Al and Ga do strongly. Plane-wave PAW DFT on slabs in the DFT code, with no zero-point terms. A learned potential proposed the structures, r²SCAN+rVV10 converged them, and any other method is a single point on those. This sort missed our check against the temperatures at which chlorosilanes begin to exchange Cl for F on fluoride powders, which tests only an order. Over 14 cases, the path's highest point over the free reagent in r²SCAN+rVV10 put 16 of 22 like pairs (73%) in the measured order, where the mark was 75% and chance gives 50%. No other reagent or sort of surface was tested. Si(CH₃)₄, which doesn't react, lay above SiCl₄ on 5 of the 5 fluorides that have both values, where the mark was 5 of 6. No single step's measured barrier was found. RPBE has no dispersion term, so can put a state that dispersion binds, as it does a large adsorbed molecule, far too high. The methods' agreement is therefore also counted without it. A search with twice the effort and another seed led DFT to a highest saddle or a product over 0.1 eV lower in 8 of 28 repeated cases (by up to 1.19 eV), and to another sort of outcome in 3. On bare oxides alone, it found a lower one in 4 of 7. "], "members": [{"member": "0", "note": "F* + AlCl(CH₃)₂ → CH₃* + AlFCl(CH₃). Al goes to a terminal F that isn't bonded to that Sc atom. The Al–F bond is already made at the path's start, and its forming may have a barrier. In r²SCAN+rVV10 this path's own products lie 2.9 eV above the saddle. No path was converged up to one of its minima, so a higher saddle may lie there. Its own record lists a doubt. It counts from the gas bound at another site.", "r²SCAN+rVV10": 0.73, "HSE06-D3(BJ)": 0.81, "rev-vdW-DF2": 0.81, "RPBE": 0.98, "ωB97M-V": 0.71}, {"member": "1", "note": "F* + AlCl(CH₃)₂ → CH₃* + AlFCl(CH₃). Al goes to a bridging F of the same Sc atom. The path starts after a move of one of the surface's F, whose barrier is unknown. In r²SCAN+rVV10 this path's own products lie 2.1 eV above the saddle. In r²SCAN+rVV10 another proposed path, which wasn't followed, has a saddle 0.2 eV lower. Its starting surface may be metastable. Its path ends far above the lowest product."}, {"member": "2", "note": "F* + AlCl(CH₃)₂ → CH₃* + AlFCl(CH₃). Al goes to a bridging F of the same Sc atom. In r²SCAN+rVV10 this path's own products lie 1.2 eV above the saddle. Other bonds have also changed by the path's end. The forms with several ligands are from one search alone. Its starting surface lies 0.8 eV above its lowest form. Its own record lists a doubt. ", "r²SCAN+rVV10": 2.7, "HSE06-D3(BJ)": 2.72, "rev-vdW-DF2": 2.46, "RPBE": 2.09, "ωB97M-V": 2.74}], "agreement": {"margin": 0.03, "all methods but RPBE": {"on_each_member's_sign": {"agree": 2, "disagree": 0}, "on_each_pair's_order": {"agree": 1, "disagree": 0}}, "all methods": {"on_each_member's_sign": {"agree": 2, "disagree": 0}, "on_each_pair's_order": {"agree": 1, "disagree": 0}}, "HSE06-D3(BJ) against r²SCAN+rVV10": {"on_each_member's_sign": {"agree": 2, "disagree": 0}, "on_each_pair's_order": {"agree": 1, "disagree": 0}, "mean_difference": 0.05, "mean_absolute_difference_as_percent_of_the_mean_size": 2.9, "mean_absolute_difference_in_changes_between_members_as_percent_of_their_mean_size": 3.0}, "rev-vdW-DF2 against r²SCAN+rVV10": {"on_each_member's_sign": {"agree": 2, "disagree": 0}, "on_each_pair's_order": {"agree": 1, "disagree": 0}, "mean_difference": -0.08, "mean_absolute_difference_as_percent_of_the_mean_size": 9.3, "mean_absolute_difference_in_changes_between_members_as_percent_of_their_mean_size": 16.2}, "ωB97M-V against r²SCAN+rVV10": {"on_each_member's_sign": {"agree": 2, "disagree": 0}, "on_each_pair's_order": {"agree": 1, "disagree": 0}, "mean_difference": 0.01, "mean_absolute_difference_as_percent_of_the_mean_size": 1.7, "mean_absolute_difference_in_changes_between_members_as_percent_of_their_mean_size": 3.0}, "RPBE against r²SCAN+rVV10": {"on_each_member's_sign": {"agree": 2, "disagree": 0}, "on_each_pair's_order": {"agree": 1, "disagree": 0}, "mean_difference": -0.18, "mean_absolute_difference_as_percent_of_the_mean_size": 25.1, "mean_absolute_difference_in_changes_between_members_as_percent_of_their_mean_size": 43.7}}}, {"quantity": "the saddle's energy from the gas, in eV", "methods_and_checks": ["A model of a step in thermal atomic layer etching. Materials and reagents are varied systematically, so this pair needn't be a known or workable etch. A star marks what is bound to the surface. Each gas is the one written molecule, though some would condense or form dimers, as those of Al and Ga do strongly. Plane-wave PAW DFT on slabs in the DFT code, with no zero-point terms. A learned potential proposed the structures, r²SCAN+rVV10 converged them, and any other method is a single point on those. This sort missed our check against the temperatures at which chlorosilanes begin to exchange Cl for F on fluoride powders, which tests only an order. Over 14 cases, the path's highest point over the free reagent in r²SCAN+rVV10 put 16 of 22 like pairs (73%) in the measured order, where the mark was 75% and chance gives 50%. No other reagent or sort of surface was tested. Si(CH₃)₄, which doesn't react, lay above SiCl₄ on 5 of the 5 fluorides that have both values, where the mark was 5 of 6. No single step's measured barrier was found. RPBE has no dispersion term, so can put a state that dispersion binds, as it does a large adsorbed molecule, far too high. The methods' agreement is therefore also counted without it. A search with twice the effort and another seed led DFT to a highest saddle or a product over 0.1 eV lower in 8 of 28 repeated cases (by up to 1.19 eV), and to another sort of outcome in 3. On bare oxides alone, it found a lower one in 4 of 7. "], "members": [{"member": "0", "note": "F* + AlCl(CH₃)₂ → CH₃* + AlFCl(CH₃). Al goes to a terminal F that isn't bonded to that Sc atom. The Al–F bond is already made at the path's start, and its forming may have a barrier. In r²SCAN+rVV10 this path's own products lie 2.9 eV above the saddle. No path was converged up to one of its minima, so a higher saddle may lie there. Its own record lists a doubt.", "r²SCAN+rVV10": -1.63, "HSE06-D3(BJ)": -1.43, "rev-vdW-DF2": -1.12, "RPBE": 0.09, "ωB97M-V": -1.62}, {"member": "1", "note": "F* + AlCl(CH₃)₂ → CH₃* + AlFCl(CH₃). Al goes to a bridging F of the same Sc atom. The path starts after a move of one of the surface's F, whose barrier is unknown. In r²SCAN+rVV10 this path's own products lie 2.1 eV above the saddle. In r²SCAN+rVV10 another proposed path, which wasn't followed, has a saddle 0.2 eV lower. Its starting surface may be metastable. Its path ends far above the lowest product."}, {"member": "2", "note": "F* + AlCl(CH₃)₂ → CH₃* + AlFCl(CH₃). Al goes to a bridging F of the same Sc atom. In r²SCAN+rVV10 this path's own products lie 1.2 eV above the saddle. Other bonds have also changed by the path's end. The forms with several ligands are from one search alone. Its starting surface lies 0.8 eV above its lowest form. Its own record lists a doubt. ", "r²SCAN+rVV10": 0.22, "HSE06-D3(BJ)": 0.35, "rev-vdW-DF2": 0.42, "RPBE": 1.11, "ωB97M-V": 0.28}], "agreement": {"margin": 0.03, "all methods but RPBE": {"on_each_member's_sign": {"agree": 2, "disagree": 0}, "on_each_pair's_order": {"agree": 1, "disagree": 0}}, "all methods": {"on_each_member's_sign": {"agree": 1, "disagree": 1}, "on_each_pair's_order": {"agree": 1, "disagree": 0}}, "HSE06-D3(BJ) against r²SCAN+rVV10": {"on_each_member's_sign": {"agree": 2, "disagree": 0}, "on_each_pair's_order": {"agree": 1, "disagree": 0}, "mean_difference": 0.165, "mean_absolute_difference_as_percent_of_the_mean_size": 17.8, "mean_absolute_difference_in_changes_between_members_as_percent_of_their_mean_size": 3.8}, "rev-vdW-DF2 against r²SCAN+rVV10": {"on_each_member's_sign": {"agree": 2, "disagree": 0}, "on_each_pair's_order": {"agree": 1, "disagree": 0}, "mean_difference": 0.355, "mean_absolute_difference_as_percent_of_the_mean_size": 38.4, "mean_absolute_difference_in_changes_between_members_as_percent_of_their_mean_size": 16.8}, "ωB97M-V against r²SCAN+rVV10": {"on_each_member's_sign": {"agree": 2, "disagree": 0}, "on_each_pair's_order": {"agree": 1, "disagree": 0}, "mean_difference": 0.035, "mean_absolute_difference_as_percent_of_the_mean_size": 3.8, "mean_absolute_difference_in_changes_between_members_as_percent_of_their_mean_size": 2.7}, "RPBE against r²SCAN+rVV10": {"on_each_member's_sign": {"agree": 1, "disagree": 1}, "on_each_pair's_order": {"agree": 1, "disagree": 0}, "mean_difference": 1.31, "mean_absolute_difference_as_percent_of_the_mean_size": 141.1, "mean_absolute_difference_in_changes_between_members_as_percent_of_their_mean_size": 44.9}}}, {"quantity": "the adsorption energy, in eV", "methods_and_checks": ["A model of a step in thermal atomic layer etching. Materials and reagents are varied systematically, so this pair needn't be a known or workable etch. A star marks what is bound to the surface. Each gas is the one written molecule, though some would condense or form dimers, as those of Al and Ga do strongly. Plane-wave PAW DFT on slabs in the DFT code, with no zero-point terms. A learned potential proposed the structures, r²SCAN+rVV10 converged them, and any other method is a single point on those. This sort missed our check against the temperatures at which chlorosilanes begin to exchange Cl for F on fluoride powders, which tests only an order. Over 14 cases, the path's highest point over the free reagent in r²SCAN+rVV10 put 16 of 22 like pairs (73%) in the measured order, where the mark was 75% and chance gives 50%. No other reagent or sort of surface was tested. Si(CH₃)₄, which doesn't react, lay above SiCl₄ on 5 of the 5 fluorides that have both values, where the mark was 5 of 6. No single step's measured barrier was found. RPBE has no dispersion term, so can put a state that dispersion binds, as it does a large adsorbed molecule, far too high. The methods' agreement is therefore also counted without it. A search with twice the effort and another seed led DFT to a highest saddle or a product over 0.1 eV lower in 8 of 28 repeated cases (by up to 1.19 eV), and to another sort of outcome in 3. On bare oxides alone, it found a lower one in 4 of 7. "], "members": [{"member": "0", "note": "F* + AlCl(CH₃)₂ → CH₃* + AlFCl(CH₃). The gas is bound as an adduct, by its Al to the surface's F. Its own record lists a doubt.", "r²SCAN+rVV10": -2.36, "HSE06-D3(BJ)": -2.24, "rev-vdW-DF2": -1.93, "RPBE": -0.89, "ωB97M-V": -2.33}, {"member": "1", "note": "F* + AlCl(CH₃)₂ → CH₃* + AlFCl(CH₃). The gas is bound as an adduct, by its Al to the surface's F. Its starting surface lies 0.1 eV above its lowest form. Its starting surface may be metastable. Its own record lists a doubt.", "r²SCAN+rVV10": -2.38, "HSE06-D3(BJ)": -2.25, "rev-vdW-DF2": -1.95, "RPBE": -0.89, "ωB97M-V": -2.36}, {"member": "2", "note": "F* + AlCl(CH₃)₂ → CH₃* + AlFCl(CH₃). The gas is bound as an adduct, by its Al to the surface's F. The forms with several ligands are from one search alone. Its starting surface lies 0.8 eV above its lowest form. Its own record lists a doubt. ", "r²SCAN+rVV10": -2.48, "HSE06-D3(BJ)": -2.37, "rev-vdW-DF2": -2.04, "RPBE": -0.98, "ωB97M-V": -2.47}], "agreement": {"margin": 0.03, "all methods but RPBE": {"on_each_member's_sign": {"agree": 3, "disagree": 0}, "on_each_pair's_order": {"agree": 2, "disagree": 0, "too_close_to_tell": 1}}, "all methods": {"on_each_member's_sign": {"agree": 3, "disagree": 0}, "on_each_pair's_order": {"agree": 2, "disagree": 0, "too_close_to_tell": 1}}, "HSE06-D3(BJ) against r²SCAN+rVV10": {"on_each_member's_sign": {"agree": 3, "disagree": 0}, "on_each_pair's_order": {"agree": 2, "disagree": 0, "too_close_to_tell": 1}, "mean_difference": 0.12, "mean_absolute_difference_as_percent_of_the_mean_size": 5.0, "mean_absolute_difference_in_changes_between_members_as_percent_of_their_mean_size": 16.7}, "rev-vdW-DF2 against r²SCAN+rVV10": {"on_each_member's_sign": {"agree": 3, "disagree": 0}, "on_each_pair's_order": {"agree": 2, "disagree": 0, "too_close_to_tell": 1}, "mean_difference": 0.433, "mean_absolute_difference_as_percent_of_the_mean_size": 18.0, "mean_absolute_difference_in_changes_between_members_as_percent_of_their_mean_size": 8.3}, "ωB97M-V against r²SCAN+rVV10": {"on_each_member's_sign": {"agree": 3, "disagree": 0}, "on_each_pair's_order": {"agree": 2, "disagree": 0, "too_close_to_tell": 1}, "mean_difference": 0.02, "mean_absolute_difference_as_percent_of_the_mean_size": 0.8, "mean_absolute_difference_in_changes_between_members_as_percent_of_their_mean_size": 16.7}, "RPBE against r²SCAN+rVV10": {"on_each_member's_sign": {"agree": 3, "disagree": 0}, "on_each_pair's_order": {"agree": 2, "disagree": 0, "too_close_to_tell": 1}, "mean_difference": 1.49, "mean_absolute_difference_as_percent_of_the_mean_size": 61.8, "mean_absolute_difference_in_changes_between_members_as_percent_of_their_mean_size": 25.0}}}, {"quantity": "the reaction energy, in eV", "methods_and_checks": ["A model of a step in thermal atomic layer etching. Materials and reagents are varied systematically, so this pair needn't be a known or workable etch. A star marks what is bound to the surface. Each gas is the one written molecule, though some would condense or form dimers, as those of Al and Ga do strongly. Plane-wave PAW DFT on slabs in the DFT code, with no zero-point terms. A learned potential proposed the structures, r²SCAN+rVV10 converged them, and any other method is a single point on those. This sort missed our check against the temperatures at which chlorosilanes begin to exchange Cl for F on fluoride powders, which tests only an order. Over 14 cases, the path's highest point over the free reagent in r²SCAN+rVV10 put 16 of 22 like pairs (73%) in the measured order, where the mark was 75% and chance gives 50%. No other reagent or sort of surface was tested. Si(CH₃)₄, which doesn't react, lay above SiCl₄ on 5 of the 5 fluorides that have both values, where the mark was 5 of 6. No single step's measured barrier was found. RPBE has no dispersion term, so can put a state that dispersion binds, as it does a large adsorbed molecule, far too high. The methods' agreement is therefore also counted without it. A search with twice the effort and another seed led DFT to a highest saddle or a product over 0.1 eV lower in 8 of 28 repeated cases (by up to 1.19 eV), and to another sort of outcome in 3. On bare oxides alone, it found a lower one in 4 of 7. "], "members": [{"member": "0", "note": "F* + AlCl(CH₃)₂ → CH₃* + AlFCl(CH₃). The surface after is in the lowest form that was found with the ligand on that atom, and not the path's own. r²SCAN+rVV10 chose that product, and in RPBE the path's own is lower. Its own record lists a doubt.", "r²SCAN+rVV10": 0.79, "rev-vdW-DF2": 0.99, "RPBE": 1.6, "HSE06-D3(BJ)": 1.09, "ωB97M-V": 0.79}, {"member": "1", "note": "F* + AlCl(CH₃)₂ → CH₃* + AlFCl(CH₃). Its starting surface may be metastable. The surfaces before and after are each in the lowest form that was found with the ligand on that atom, and not the path's own. With 2 CH₃, a form with a ligand on a neighbouring atom may lie lower. r²SCAN+rVV10 chose those forms, and in RPBE the path's own starting surface is lower. Its own record lists a doubt.", "r²SCAN+rVV10": 0.71, "rev-vdW-DF2": 0.69, "RPBE": 0.78, "HSE06-D3(BJ)": 0.69, "ωB97M-V": 0.72}, {"member": "2", "note": "F* + AlCl(CH₃)₂ → CH₃* + AlFCl(CH₃). The surfaces before and after are each in the lowest form that was found with the ligand on that atom, and not the path's own. With 3 CH₃, a form with a ligand on a neighbouring atom may lie lower. Its own record lists a doubt.", "r²SCAN+rVV10": 1.24, "rev-vdW-DF2": 1.35, "RPBE": 1.78, "HSE06-D3(BJ)": 1.38, "ωB97M-V": 1.27}], "agreement": {"margin": 0.03, "all methods but RPBE": {"on_each_member's_sign": {"agree": 3, "disagree": 0}, "on_each_pair's_order": {"agree": 3, "disagree": 0}}, "all methods": {"on_each_member's_sign": {"agree": 3, "disagree": 0}, "on_each_pair's_order": {"agree": 3, "disagree": 0}}, "rev-vdW-DF2 against r²SCAN+rVV10": {"on_each_member's_sign": {"agree": 3, "disagree": 0}, "on_each_pair's_order": {"agree": 3, "disagree": 0}, "mean_difference": 0.0967, "mean_absolute_difference_as_percent_of_the_mean_size": 12.0, "mean_absolute_difference_in_changes_between_members_as_percent_of_their_mean_size": 41.5}, "HSE06-D3(BJ) against r²SCAN+rVV10": {"on_each_member's_sign": {"agree": 3, "disagree": 0}, "on_each_pair's_order": {"agree": 3, "disagree": 0}, "mean_difference": 0.14, "mean_absolute_difference_as_percent_of_the_mean_size": 16.8, "mean_absolute_difference_in_changes_between_members_as_percent_of_their_mean_size": 60.4}, "ωB97M-V against r²SCAN+rVV10": {"on_each_member's_sign": {"agree": 3, "disagree": 0}, "on_each_pair's_order": {"agree": 3, "disagree": 0}, "mean_difference": 0.0133, "mean_absolute_difference_as_percent_of_the_mean_size": 1.5, "mean_absolute_difference_in_changes_between_members_as_percent_of_their_mean_size": 5.7}, "RPBE against r²SCAN+rVV10": {"on_each_member's_sign": {"agree": 3, "disagree": 0}, "on_each_pair's_order": {"agree": 3, "disagree": 0}, "mean_difference": 0.473, "mean_absolute_difference_as_percent_of_the_mean_size": 51.8, "mean_absolute_difference_in_changes_between_members_as_percent_of_their_mean_size": 139.6}}}]}